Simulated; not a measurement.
{"formula": "Ba2PaWO6", "space_group": "Fm-3m", "property": "refractive index and optical absorption", "method": {"name": "r²SCAN+U by independent particles, moved to HSE06's gap, without excitons, local fields, phonons or spin–orbit coupling", "program": "dft", "known_error": "We have no test on magnets, and in our tests on 54 other crystals with direct gaps over 1.2 eV, it missed the refractive index measured below the gap by 3% on average."}, "notes": ["Spin–orbit coupling, which is left out, may change the gap and this spectrum.", "The onsets share the error of HSE06's gap. In our one test on a magnet of a 4d or 5d metal HSE06's gap was about 2 eV wider than the measured one, and in 44 magnetic insulators of 3d metals it missed by 0.7 eV on average.", "The remaining notes are on the crystal's structure and ground state.", "Few compounds of Pa have been made, so a missing competing phase is likelier than usual.", "The gap in r²SCAN+U may be too narrow, but a U on Mo or W can also open a gap in a crystal that is really a metal.", "The magnetic orders were compared without spin–orbit coupling, which is strong on W, and can change which is lowest.", "r²SCAN+U can choose the wrong magnetic order, or give one to a crystal that really has none."], "caution": "Some of these results are doubtful; see the notes after them.", "values": {"refractive_index_at_long_wavelengths": 2.26, "electronic_permittivity": 5.11, "refractive_index_at_589_nm": 2.48, "abbe_number": null, "onset_of_direct_absorption_at_1_per_μm_eV": 2.25, "onset_above_band_gap_eV": 0.76, "onset_of_direct_absorption_at_10_per_μm_eV": 2.84, "direct_absorption_at_589_nm_per_μm": 0.022, "efficiency_of_an_ideal_solar_cell_0.5_μm_thick_by_direct_absorption_percent": 10.6}, "structure": {"cell": {"a": 8.565}, "sites": [["Ba", "8c", 0.25, 0.25, 0.25], ["Pa", "4a", 0, 0, 0], ["W", "4b", 0.5, 0.5, 0.5], ["O", "24e", 0.2532, 0, 0]], "relaxed_in": "r²SCAN+U (U = 3 eV on W)", "starting_structure": "a calculated one from the Alexandria database"}, "ground_state": {"method": "r²SCAN+U", "program": "dft", "energy_above_hull_meV_per_atom": 78, "magnetic_order": "antiferromagnetic"}, "notes_on_the_results": {"notes": ["Every transition is moved up by 0.34 eV, which makes the least direct gap 1.63 eV, as in HSE06. The band gap in HSE06 is 1.49 eV, and without phonons nothing is absorbed between the two.", "The transition across r²SCAN+U's least direct gap is forbidden or nearly so: its Kane energy 2|p|²/m is under 0.01 eV. No transition at that point up to 3.0 eV higher has a mean Kane energy of 1 eV.", "Direct absorption that is under 1 per μm, but can still matter in a thick piece, begins at the least direct gap of 1.63 eV.", "Some polarisation reaches 1 per μm at 2.25 eV, and at 2.73 eV all of them do, a spread of 0.48 eV.", "Up to 9 eV, the mean ε₂, smoothed by 0.1 eV, has 5 peaks, of which the lowest in energy and the most prominent are 5.4 at 3.0 eV, 2.1 at 3.7 eV, 3.9 at 6.1 eV and 6.6 at 7.9 eV.", "Light of 589 nm lies above the direct gap, so the index there is the real part of a complex one, which we haven't tested and which can change fast with the wavelength. The mean index rises by 0.1597 from 656 to 486 nm, for an Abbe number of 9.3, which doesn't count, since the crystal absorbs at or near those wavelengths.", "Sunlight (AM1.5G) offers 29.4 mA/cm² above the band gap of 1.49 eV, of which a film 500 nm thick on a mirror, with no reflection at its front, absorbs 10.0 by direct transitions. With only the radiative loss of a perfect absorber with that gap, a film's efficiency would be 10.6%.", "In a magnet one shift for all transitions is crude, and those within an ion's own shell, which colour many such crystals, are missing. Its magnetic order, with its orbitals, has less symmetry than the given structure, and so adds to any difference between polarisations. Domains, or warmth, would average that part out. With Pa, spin–orbit coupling could lower the edge by anything from almost nothing to about 1.2 eV, and no value from this spectrum is corrected for that. If p, d or f levels of Pa and W form a band edge, spin–orbit coupling mixes them, which can brighten a weak or forbidden transition, though not one that parity forbids, and can shrink the spread between polarisations. r²SCAN+U misplaces the f levels of Pa, so the transitions from or to them are unreliable.", "The order of its spins splits polarisations that the given structure makes alike, so the spread of the onsets is unsure, and the birefringence may owe something to that order.", "HSE06 can hold up moments and open a false gap in a compound of a 4d or 5d metal that is really a metal, as many ruthenates and molybdates are.", "The remaining notes are on the crystal's structure and ground state.", "The lowest calculated mixture of competing phases rests on the fitted energy of W, with which that metal's compounds are usually off by 0.1 eV for each of its atoms, and seldom by over 0.3. Alloys and other metal-rich compounds of W are left out in r²SCAN+U, and one of them might lower the mixture."]}, "run_times": {"this_property": ["HSE06 single point with band energies (20 atoms, 32 k-points, bands at 1 k-point, spin-polarised): 3.4 min on 16 vCPUs (AMD EPYC).", "PBEsol+U single point (20 atoms, 8 k-points, spin-polarised): 10 s on 4 vCPUs (AMD EPYC).", "HSE06 single point (20 atoms, 32 k-points, spin-polarised): 2.3 min on 16 vCPUs (AMD EPYC).", "r²SCAN+U single point with independent-particle optics (20 atoms, 108 k-points, 119 empty bands, k·p interpolation between the k-points, spin-polarised): 18 min on 4 vCPUs (AMD EPYC).", "r²SCAN+U single point with independent-particle optics (20 atoms, 108 k-points, 1 k-point for the optics, 81 empty bands, spin-polarised): 36 s on 16 vCPUs (AMD EPYC).", "Together these used 2.9 vCPU-hours."]}}